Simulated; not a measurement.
{"formula": "Ag3NbS4", "space_group": "P-43m", "property": "spin–orbit splittings at the band edges", "method": {"name": "r²SCAN with spin–orbit coupling", "program": "dft", "known_error": "In our tests on 11 semiconductors with no atom heavier than tellurium, r²SCAN's split-off energies were typically 5% under the measured ones (in Carrier and Wei, arXiv:cond-mat/0403409), while its gaps are usually too narrow, and its spin splittings have had only one test against measurement (Sakano et al., arXiv:1205.3005)."}, "notes": ["The bands, and so the gap, were made self-consistent with spin–orbit coupling, with no atom moved.", "The remaining notes are on the crystal's structure and ground state.", "r²SCAN+rVV10 puts Cu's and Ag's filled d levels too high, so such a compound's gap is typically 0.6 to 1.1 eV too narrow, and can close."], "structure": {"cell": {"a": 5.988}, "sites": [["Ag", "3c", 0, 0.5, 0.5], ["Nb", "1b", 0.5, 0.5, 0.5], ["S", "4e", 0.2741, 0.2741, 0.2741]], "relaxed_in": "r²SCAN+rVV10", "starting_structure": "a calculated one, made by putting other elements into a structure from the Materials Project or the Crystallography Open Database and relaxing it with the learned potential PET-OMat"}, "values": {"r²SCAN_gap_without_the_coupling_eV": 1.86, "r²SCAN_gap_with_the_coupling_eV": 1.81, "valence_top_at": "R", "conduction_bottom_at": "X", "valence_split_off_energy_eV": 0.072, "valence_spin_splitting_meV": 0, "valence_spin_splitting_coefficient_α_eV_Å": "under 0.05", "conduction_spin_splitting_meV": 0, "conduction_spin_splitting_coefficient_α_eV_Å": "under 0.05"}, "ground_state": {"method": "r²SCAN+rVV10", "program": "dft", "energy_above_hull_meV_per_atom": 41, "magnetic_order": "none"}, "notes_on_the_results": {"notes": ["Without the coupling, the valence edge at R is a threefold level. With it, the edge there is twofold, counting spins, and a fourfold level lies 72 meV lower, which is the split-off energy. The coupling has the reverse of its sign in p orbitals, so papers often give this energy a minus sign.", "Without the coupling, the conduction edge isn't a threefold level that lies clear of the other bands, so it gets no split-off energy.", "Spins at the valence edge: the band's two branches lie within 1 meV of each other. Near R they have no splitting that is linear in k, or one with a coefficient under 0.05 eV Å.", "Spins at the conduction edge: the band's two branches lie within 1 meV of each other. Near X they have no splitting that is linear in k, or one with a coefficient under 0.05 eV Å. The fit gives about 0.046, which is too small to be resolved here."]}, "run_times": {"this_property": ["r²SCAN single point, 2 runs (8 atoms): 8 s (54 k-points) and 12 s (256 k-points) on 4 vCPUs (AMD EPYC).", "r²SCAN single point with band energies, 2 runs (8 atoms, 54 k-points): 11 s (bands at 19 k-points) and 13 s (bands at 13 k-points) on 4 vCPUs (AMD EPYC).", "r²SCAN+SOC single point with band energies (8 atoms, 54 k-points, with a search for the band edges over many further k-points): 20 s on 16 vCPUs (AMD EPYC).", "Together these used 8.3 vCPU-minutes."]}}